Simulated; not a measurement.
{"formula": "CuHgSI", "space_group": "Pna2_1", "property": "spin–orbit splittings at the band edges", "method": {"name": "r²SCAN with spin–orbit coupling", "program": "dft", "known_error": "In our tests on 11 semiconductors with no atom heavier than tellurium, r²SCAN's split-off energies were typically 5% under the measured ones (in Carrier and Wei, arXiv:cond-mat/0403409), while its gaps are usually too narrow, and its spin splittings have had only one test against measurement (Sakano et al., arXiv:1205.3005)."}, "notes": ["The bands, and so the gap, were made self-consistent with spin–orbit coupling, with no atom moved.", "The remaining notes are on the crystal's structure and ground state.", "r²SCAN binds monovalent Cu in halides too weakly against divalent Cu and the metal, by 0.3 to 0.5 eV for each Cu atom in our tests against measurement. So it makes the real CuCl, CuBr and CuI unstable, and halides with less Cu too stable.", "r²SCAN+rVV10 puts Cu's and Ag's filled d levels too high, so such a compound's gap is typically 0.6 to 1.1 eV too narrow, and can close."], "caution": "Some of these results are doubtful; see the notes after them.", "values": {"r²SCAN_gap_without_the_coupling_eV": 0.97, "r²SCAN_gap_with_the_coupling_eV": 0.95, "valence_top_at": "Γ", "conduction_bottom_at": "Γ", "valence_spin_splitting_meV": 0, "valence_spin_splitting_coefficient_α_eV_Å": 0.07, "conduction_spin_splitting_meV": 0, "conduction_spin_splitting_coefficient_α_eV_Å": "under 0.05"}, "structure": {"cell": {"a": 7.086, "b": 8.372, "c": 6.96}, "sites": [["Cu", "4a", 0.0757, 0.1402, 0], ["Hg", "4a", 0.0266, 0.5386, 0.1155], ["S", "4a", 0.1187, 0.6598, 0.4136], ["I", "4a", 0.086, 0.1259, 0.3849]], "relaxed_in": "r²SCAN+rVV10", "starting_structure": "a measured one from the Crystallography Open Database"}, "ground_state": {"method": "r²SCAN+rVV10", "program": "dft", "energy_above_hull_meV_per_atom": 19, "magnetic_order": "none"}, "notes_on_the_results": {"notes": ["r²SCAN's gap with the coupling, 0.95 eV, is well under HSE06's with spin–orbit coupling, 1.74, which can make the spin splittings many times too large.", "Without the coupling, neither edge is a threefold level that lies clear of the other bands, so no split-off energy is given.", "Spins at the valence edge: the band's two branches lie within 1 meV of each other. Near Γ they part by 2αk, with a linear coefficient α of 0.07 eV Å across [0 0 1] and next to nothing along it. The spins circle round the point at right angles to k, in Rashba's pattern. Their component along any one axis makes up at most 51% of their squared length, with each direction of k weighted by its splitting squared. Rashba's pattern makes up 100% of the spins' squared length, with the same weights.", "Spins at the conduction edge: the band's two branches lie within 1 meV of each other. Near Γ they have no splitting that is linear in k, or one with a coefficient under 0.05 eV Å. The fit gives about 0.029, which is too small to be resolved here."]}, "run_times": {"this_property": ["r²SCAN single point, 2 runs (16 atoms): 27 s (36 k-points) and 54 s (96 k-points) on 4 vCPUs (AMD EPYC).", "r²SCAN single point with band energies (16 atoms, 72 k-points, bands at 93 k-points): 41 s on 16 vCPUs (AMD EPYC).", "r²SCAN single point with band energies (16 atoms, 72 k-points, bands at 4 k-points): 45 s on 4 vCPUs (AMD EPYC).", "r²SCAN+SOC single point with band energies (16 atoms, 36 k-points, with a search for the band edges over many further k-points): 2.0 min on 16 vCPUs (AMD EPYC).", "Together these used 51 vCPU-minutes."]}}